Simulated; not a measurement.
{"step": "SiClN(C(CH3)(NCH(CH3)2))(CH(CH3)2)* → SiN(C(CH3)(NCH(CH3)2))(CH(CH3)2)* + Cl*", "face": "CoSi(100)", "about": "Part of a network of reactions for the thermal atomic layer deposition of CoSi on itself. The slab was cut from the crystal at rev-vdW-DF2's lattice (a = 4.419 Å), and is 7.5 Å thick, with its lowest 50% of atoms held and Co and Si outermost. In rev-vdW-DF2 it had the lowest surface energy, by only 1 to 3%, of 29 endings of 6 low-index faces that aren't polar, each in its smallest cell, at chemical potentials midway between those of the film's equilibria with its two neighbouring solids. In rev-vdW-DF2's tests of this slab with Cl, CO and an adatom, a finer k-mesh than the energies' moved an energy of adsorption by up to 0.008 eV (0.5%), a wider cell (where the site was the same) by 0.005 eV (0.3%), and more held layers by 0.01 eV (0.7%), where the percentages are of those energies' mean size. The clean slab has no moment in rev-vdW-DF2, but r²SCAN+rVV10 has a magnetic state that is 20 meV an atom lower, which isn't used.", "method": "Plane-wave PAW DFT in our DFT code. rev-vdW-DF2 made the structures and vibrations, from starts that learned potentials proposed, and r²SCAN+rVV10, optB88-vdW and RPBE are single points on those structures. optB88-vdW is close kin to rev-vdW-DF2, so their agreement shows little, and RPBE has no dispersion, so it binds large fragments too weakly. A star marks what is adsorbed. Each fragment is alone in its cell on a clean face, where a film that grows is crowded and rough. Energies are electronic, with no zero-point energy unless they say so. The slab is Co64Si64, with its lowest 64 atoms held, in a cell of 1.56 nm² by 27.5 Å, with a dipole correction. Its k-mesh is 2×2 shifted for structures and 2×2 shifted for energies, which are extrapolated from a Gaussian smearing of 0.2 eV. Each energy had a search for lower electronic states. rev-vdW-DF2's also tested for a magnet, and the other methods have spin only where it found one. Wavenumbers are with the slab held still, so by the reduced mass the stretch of a bond to one of its atoms is too low, by up to about half where that atom is much the lighter. Reactants and products are each at their lowest found, and apart, from runs that aren't among those timed here. Atoms count as bonded within 1.22 times the sum of their covalent radii plus 0.1 Å, and hollows of different stacking aren't told apart.", "search": "The learned potential PET-MAD began 18 scans and 40 guesses with the bonds half made, and refined the lowest, which it also tried at 24 other places. Another learned potential climbed from 32 copies of the lowest tops. DFT tried 4 of the lowest paths, and a lower one may exist. Moves between sites and conformers are taken to be faster than the step. One calculator jumped between all these structures, which is the likely cause of any warning on its trajectory's energy.", "known_errors": ["Against 15 barriers of small molecules on Ru, Rh, Ir and NiAl, derived from measurements (three are those of functionals that match molecular beams, one of them RPBE), the mean absolute error was 0.41 eV (46% of the mean size) in rev-vdW-DF2, 0.50 (55%) in r²SCAN+rVV10, 0.35 (39%) in optB88-vdW and 0.16 (18%) in RPBE. On average rev-vdW-DF2 put the 7 from the gas 0.56 eV (77%) too low, the 5 splittings on the surface 0.29 eV (31%) too low and the 3 recombinations 0.28 eV (22%) too high. In rev-vdW-DF2, 29 differences between them of over 0.2 eV (0.87 on average) were 58% off, and 86% had the right sign. So rev-vdW-DF2 missed our pass mark (0.2 eV and 25%, with differences under 50% off and 85% right in sign). RPBE met it. Trends between faces are barely tested. No measured case had a halogen, a precursor or a large ligand, or was on Mo or a silicide.", "A random 162 steps were searched again on PET-MAD alone, about three times as hard and from another seed. In rev-vdW-DF2 its top was over 0.1 eV lower (about 14% of a typical barrier) in 24, and that much higher in 11. Only 10 of the lower ones were converged saddles that lead to the products, and those were at most 0.5 eV lower.", "As a test of the program alone, VASP made r²SCAN+rVV10 single points on the same structures for 1099 steps of smaller fragments without spin. Its barriers differed from our DFT code's by a mean 0.004 eV (0.6% of their mean size), and by at most 0.03."], "outcome": "The top is a saddle that was converged on DFT's forces, with a negative curvature along its mode. DFT relaxations from its two sides gave the structures before and after it. Those could stop at 0.05 eV/Å, so either may be a shelf and no true minimum.", "top_above_the_reactants_eV": {"rev-vdW-DF2": 0.32, "r²SCAN+rVV10": 0.39, "optB88-vdW": 0.29, "RPBE": 0.13, "range": "0.26 eV, 92% of their mean size (0.10 eV without RPBE)"}, "reaction_energy_eV": {"rev-vdW-DF2": 0.17, "r²SCAN+rVV10": 0.12, "optB88-vdW": 0.19, "RPBE": -0.13, "range": "0.32 eV, 210% of their mean size (0.07 eV without RPBE)", "signs": "differ, but only by RPBE's"}, "rates": {"about": "By transition-state theory, at kT/h over the highest in free energy of the top and the two sides, with no tunnelling, diffusion or count of equivalent paths. Where two fragments meet, a constant is per site, and is to be multiplied by both coverages. The adsorbate's atoms vibrate harmonically on a rigid slab, with imaginary modes and those under 50 cm⁻¹ raised to that, which understates the entropy of what is loosely bound.", "°C": [200, 300, 400], "forward": {"rev-vdW-DF2_zero_point_change_to_the_top_eV": 0.01, "rev-vdW-DF2_prefactor_over_the_top_at_300_°C_per_s": "1.7e+13", "log10_rate_constant_per_s": {"rev-vdW-DF2": [9.7, 10.3, 10.8], "r²SCAN+rVV10": [9.0, 9.8, 10.3], "optB88-vdW": [10.0, 10.6, 11.0], "RPBE": [11.7, 12.0, 12.2], "range": [2.7, 2.2, 1.9], "range_without_RPBE": [1.0, 0.8, 0.7]}}, "backward": {"rev-vdW-DF2_zero_point_change_to_the_top_eV": -0.01, "rev-vdW-DF2_prefactor_over_the_top_at_300_°C_per_s": "5.5e+12", "log10_rate_constant_per_s": {"rev-vdW-DF2": [11.1, 11.4, 11.6], "r²SCAN+rVV10": [10.0, 10.5, 10.9], "optB88-vdW": [11.7, 11.9, 12.0], "RPBE": [10.0, 10.5, 10.9], "range": [1.7, 1.4, 1.1], "range_without_RPBE": [1.7, 1.4, 1.1]}}}, "in_rev-vdW-DF2": {"apart": {"SiClN(C(CH3)(NCH(CH3)2))(CH(CH3)2)*": "N to 1 Si; H to 1 Co; Si to 2 Co and 3 Si; Cl to 1 Co", "SiN(C(CH3)(NCH(CH3)2))(CH(CH3)2)*": "N to 1 Co; Si to 3 Co and 2 Si", "Cl*": "Cl to 1 Co and 1 Si"}, "along_the_path": {"before": {"eV_against_the_top_on_the_structures_mesh": -0.17, "parting_Si18–Cl19_Å": 2.26, "bonded": "N to 1 Co; Si to 2 Co and 2 Si; Cl to 1 Co"}, "top": {"eV_against_the_top_on_the_structures_mesh": 0.0, "parting_Si18–Cl19_Å": 2.94, "bonded": "N to 1 Co; Si to 2 Co and 2 Si; Cl to 1 Co"}, "after": {"eV_against_the_top_on_the_structures_mesh": -0.11, "parting_Si18–Cl19_Å": 3.89, "bonded": "N to 1 Co; Si to 3 Co and 2 Si; Cl to 1 Co"}}, "at_the_top": {"bonds_to_the_slab_Å": {"N6–Co(s)": [2.04], "Si18–Si(s)": [2.32, 2.44], "Si18–Co(s)": [2.32, 2.33], "Cl19–Co(s)": [2.29]}, "own_bonds_Å": {"C1–C5": 1.51, "C5–N6": 1.32, "N6–C7": 1.49, "C7–C9": 1.53, "C7–C13": 1.53, "C5–N17": 1.37, "N17–Si18": 1.76, "N17–C20": 1.49, "C20–C22": 1.53, "C20–C26": 1.53}, "bader_charge_e": -0.3, "bader_charges_e": {"C1": 0.03, "C5": 1.0, "N6": -1.09, "C7": 0.31, "C9": 0.02, "C13": 0.02, "N17": -1.44, "Si18": 0.93, "Cl19": -0.58, "C20": 0.33, "C22": 0.02, "C26": 0.02}, "work_function_eV": {"clean": 4.79, "with_it": 3.99}, "d_band_centre_of_the_bonded_atoms_when_clean_eV": -1.15, "largest_move_of_a_slab_atom_Å": 0.33, "wavenumbers_cm-1": "61i 31 46 59 65 67 82 98 113 143 157 165 177 187 199 209 226 232 242 271 291 310 318 378 394 411 434 474 520 571 586 720 774 848 874 898 905 926 930 931 990 1012 1047 1109 1117 1119 1122 1151 1174 1296 1299 1307 1333 1345 1352 1358 1371 1374 1403 1420 1423 1431 1431 1438 1443 1445 1452 1459 1464 1509 2875 2912 2937 2941 2945 2950 2976 2995 3001 3011 3013 3014 3018 3027 3033 3071 3105", "structure_Å": "C1 0.00 0.00 4.60; H2 -0.51 -0.90 4.93; H3 0.90 0.13 5.21; H4 -0.67 0.85 4.78; C5 0.35 -0.08 3.14; N6 -0.43 -0.62 2.22; C7 -1.60 -1.45 2.64; H8 -2.08 -1.73 1.69; C9 -1.19 -2.79 3.26; H10 -0.76 -2.69 4.27; H11 -2.07 -3.44 3.33; H12 -0.45 -3.29 2.63; C13 -2.71 -0.70 3.39; H14 -2.54 -0.63 4.48; H15 -3.66 -1.25 3.24; H16 -2.85 0.31 2.99; N17 1.55 0.43 2.73; Si18 2.07 -0.09 1.13; Cl19 2.87 -2.72 2.17; C20 2.44 1.36 3.49; H21 3.09 1.77 2.69; C22 1.72 2.56 4.08; H23 1.01 2.99 3.35; H24 1.17 2.33 5.01; H25 2.46 3.34 4.33; C26 3.38 0.63 4.46; H27 2.86 0.21 5.33; H28 4.14 1.34 4.83; H29 3.90 -0.19 3.94; Co(s) -0.03 -0.53 0.22; Co(s) 2.35 -1.13 -0.93; Si(s) 1.26 1.23 -0.76; Si(s) 4.06 0.53 0.11; Co(s) 2.95 -3.60 0.06"}}, "notes": ["Whatever has over nine atoms other than H is in a wider cell than the rest. Each energy is taken against its own cell's clean slab."], "run_times": ["a search for a fragment's poses with the learned potential PET-MAD (157 atoms): 2,588 s on 16 vCPUs (Intel Xeon).", "a search for a step's saddles with the learned potential PET-MAD (157 atoms): 1,181 s on 16 vCPUs (AMD EPYC).", "rev-vdW-DF2 search for a saddle and its ends in our DFT code, with the learned potential PET-MAD choosing the steps, 2 runs (157 atoms): 785 to 1,649 s each on 16 vCPUs (AMD EPYC, Intel Xeon).", "rev-vdW-DF2 relaxation of a slab in our DFT code (128 atoms): 64 s on 16 vCPUs (AMD EPYC).", "rev-vdW-DF2 single point on a slab in our DFT code, with a search for lower electronic states, 3 runs (128 to 157 atoms): 39 to 2,207 s each on 16 vCPUs (AMD EPYC).", "r²SCAN+rVV10 single point on a slab in our DFT code, with a search for lower electronic states, 2 runs (128 to 157 atoms): 226 to 377 s each on 16 vCPUs (AMD EPYC, Intel Xeon).", "optB88-vdW single point on a slab in our DFT code, with a search for lower electronic states, 2 runs (128 to 157 atoms): 64 to 229 s each on 16 vCPUs (AMD EPYC, Intel Xeon).", "RPBE single point on a slab in our DFT code, with a search for lower electronic states, 2 runs (128 to 157 atoms): 42 to 55 s each on 16 vCPUs (AMD EPYC).", "searches for saddles and their ends with a learned potential, and not DFT (157 atoms): 38 s on one shared H100.", "rev-vdW-DF2 force constants of an adsorbate by finite differences in our DFT code, 5 runs (157 atoms): 2,154 to 4,409 s each on 16 vCPUs (Intel Xeon)."]}